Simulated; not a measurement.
{"title": "Co-reactant's ligand exchange, on α-cristobalite SiO₂(101) with 4.9 single silanols per nm²: first SiH₂I₂ binds at O–H and loses I as HI; and in this step H₂ replaces the grafted group's I with H, releasing HI", "sort": "co-reactant's ligand exchange", "process": "Steps of this sort occur in a co-reactant's half-cycle of atomic layer deposition. These molecules and this surface are one of many combinations that were calculated for comparison, and need not be a working process.", "equation": "O–SiH₂I* + H₂ → O–SiH₃* + HI", "notation": "A star marks what is bound to the surface. The atoms before a grafted atom count the surface's hydrogens that its ligands have taken, and it may be bonded to more.", "surface": "α-cristobalite SiO₂(101) with 4.9 single silanols per nm², carrying the product of O–H* + SiH₂I₂ → O–SiH₂I* + HI. Its Si atom is bonded to one O of the face's own", "molecules": ["SiH₂I₂, diiodosilane", "H₂, hydrogen", "HI, hydrogen iodide"], "series": [{"series": "on α-cristobalite SiO₂(101) with 4.9 single silanols per nm²: first SiH₂L₂ binds at O–H and loses L as HL; and in this step H₂ replaces the grafted group's L with H, releasing HL", "what_changes": "the ligand L", "here": "I"}, {"series": "on α-cristobalite SiO₂(101) with 4.9 single silanols per nm²: first SiH₂I₂ binds at O–H and loses I as HI; and in this step HY replaces the grafted group's I with Y, releasing HI", "what_changes": "the molecule HY", "here": "H₂"}], "method": {"slab": "The slab was cut from the bulk crystal, with two sheets of tetrahedra. Its lowest layers are held at the bulk's places, and their cut bonds are capped with H. Its top was annealed with the learned potential PET-MAD-S 1.6, and r²SCAN+rVV10 then chose among several forms. The cell has r²SCAN+rVV10's own lattice constants. For this record DFT relaxed all but the 40 held atoms of the slab's 115 (Si₃₃H₁₇O₆₄I), in a periodic cell of 12.86 by 12.86 Å at 99° (1.63 nm²) that is 27.5 Å high. Any DFT that went into making the slab beforehand, as for its lattice constants, was done in our DFT code, another plane-wave PAW code.", "dft": "Plane-wave PAW DFT in VASP 6.6.1, with a cutoff of 500 eV, the Γ point alone, Gaussian smearing of 0.01 eV and a dipole correction. Each gas is one molecule in a box, at the same cutoff. The PAW datasets are VASP's H_GW, I, O_GW_new and Si, whose projectors are applied in real space on slabs. Structures were converged on r²SCAN+rVV10's own forces, to 0.03 eV/Å unless a doubt says otherwise, by our optimiser, in which a learned potential only chooses the next point. Each energy is then a single point from a fresh start, with its total moment held at a whole number. Where a closed shell on a slab had orbitals that polarise easily, or a narrow gap, a start with opposed moments was tried too, and a triplet if that won, if the gap was narrow or, in r²SCAN+rVV10, if one atom had filled and empty levels close together. A molecule with a small gap was tried at other total moments. Other methods began from r²SCAN+rVV10's moments, and on a slab kept an open shell's total. The lowest state is given, and that search can miss a lower one. The values in HSE06-D3(BJ), rev-vdW-DF2 and RPBE are such single points on r²SCAN+rVV10's structures, and not those methods' own minima or saddles. RPBE has no dispersion term, so can put a state that dispersion binds, as it does a large adsorbed molecule, far too high. Short launches in RPBE start each run, seed its spins, and print the charges of r²SCAN+rVV10's orbitals, which they then hold still. Their energies and forces, of which VASP can warn, aren't used.", "search": "Paths were searched with the potential PET-MAD (PET-MAD-S 1.6, learned from r²SCAN without spin), with D3(BJ) added. From 1 choice of reacting atoms it relaxed 213 poses with the bonds half made, tried to climb from 25 of them to saddles, and drove the bonds from 20 other starts, and found 36 paths, repeats included. A second learned potential made 131 further searches for saddles and relaxed 200 poses of the adsorbed gas. The path that is given began as the second potential's proposal. 6 of the lowest paths were then tried in DFT. The record gives one that runs downhill from the gas if there is one, and otherwise the lowest, preferring those without side reactions. Each saddle has a negative curvature in DFT, and was followed down on both sides. A lower path, or another reaction altogether, may exist. Any barrier between the gas and the path's start wasn't searched for in DFT.", "clusters": "A value “on a cluster” is the slab's in HSE06-D3(BJ), plus the named method's less HSE06-D3(BJ)'s on H9IO2Si2, which is cut from each structure around the reacting atoms, with H on its 4 cut bonds. A gas is its own cluster. Those runs are PySCF's, all-electron and scalar-relativistic (X2C), with density fitting and no counterpoise correction. The functionals are in x2c-TZVPPall with added diffuse functions, and the VV10 and rVV10 terms are evaluated on densities that were converged without them. CCSD(T) is on restricted Hartree–Fock orbitals in x2c-TZVPPall, with a frozen core, and without the empty natural orbitals that MP2 and HSE06 hardly fill. MP2 adds those orbitals and the step to x2c-QZVPPall with diffuse functions, without extrapolating. Whatever the cluster leaves out, such as most of a molecule's binding by dispersion, stays the hybrid's. As a test of the cut, the change from r²SCAN+rVV10 to HSE06-D3(BJ) in the barrier differs by 0.01 eV between cluster and slab, or 0% of that value. In six other cases, ωB97M-V's values on a cluster lay a mean 0.07 eV (6%) from its values on the whole slab in our DFT code, mostly binding more, and 0.19 eV (25%) for one adsorption.", "zero_point_terms": "They are harmonic, from the vibrations of 7 atoms at and around the reacting bonds, with all the others held. Each is for r²SCAN+rVV10's own states, and needn't suit a method whose value is between others. DFT's are from central differences of 0.03 Å, which soften the turning of an X–H, so that a free H₂'s or HF's reads up to about 200i cm⁻¹. "}, "known_errors": ["This sort of step missed our check against measurements. Against 4 measured apparent activation energies, of silanes with silica's OH and of water with Al–CH₃, with zero-point terms added, r²SCAN+rVV10 was off by 0.27 eV on average (31% of their mean size), and too low in 2. On the same structures the error was 0.26 eV (30%) in HSE06-D3(BJ), 0.28 eV (33%) in rev-vdW-DF2, 0.48 eV (56%) in RPBE. Of 5 differences over 0.3 eV between those cases, r²SCAN+rVV10 had the right sign in 3, and was off by 0.45 eV (55%) on average. One reference was measured in supercritical CO₂, and one is our slope through two measured rates. No barrier of a metal precursor, or on a nitride, was checked. As a rough test of energies, one molecule's ligand exchanges in r²SCAN+rVV10 released this share of a whole cycle's measured heat, which includes the film's condensation: 72% for Al₂O₃. These checks, and any counts of repeated searches, are from calculations in our DFT code, another code. On our DFT code's structures for 81 cases, VASP's barriers and energies differed from that code's by a mean 0.016 eV in r²SCAN+rVV10 (1.4% of their mean size), by 0.009 eV or less in HSE06-D3(BJ) and RPBE (under 1%), and by 0.031 eV in rev-vdW-DF2 (3%). In the 38 quickest of 64 cases that were repeated whole, r²SCAN+rVV10's values differed by a median 0.013 eV (1%). But three of those searches ended with another path or site, and had values up to fourfold, or 1.5 eV, apart.", "In 97 random steps of this kind, searched with one potential, a second search with twice the tries found a path more than 0.1 eV lower, or one with no barrier, in 16, where barriers averaged 0.9 eV. Three slower ones hadn't ended, and neither search can find a mechanism that wasn't among its routes.", "In our DFT code, a finer k-mesh moved barriers and reaction energies by under 0.01 eV on average (under 1%), and by 0.17 eV at most.", "Energies are electronic ones, extrapolated to no smearing, with no zero-point, thermal or entropy terms and no spin–orbit coupling. They hold for this slab and coverage, and the slab's size wasn't varied for this case."], "reacting_bonds": {"site_and_mechanism": "at the grafted Si, with the molecule's hydrogen going straight to the I", "bonds_to_form": ["H117–I115", "Si112–H116"], "bonds_to_break": ["H116–H117", "Si112–I115"]}, "outcome": "One saddle was found on the path.", "values": [{"quantity": "barrier", "definition": "The energy of the saddle less that of intermediate 1.", "eV": {"r²SCAN+rVV10": 1.39, "CCSD(T) on a cluster": 1.71, "HSE06-D3(BJ)": 1.46, "rev-vdW-DF2": 1.39, "RPBE": 1.85, "ωB97M-V on a cluster": 1.58}, "agreement": "The slab's 3 methods with dispersion span 0.07 eV, or 5% of r²SCAN+rVV10's value.", "zero_point_term_to_add_eV": {"r²SCAN+rVV10": 0.1}}, {"quantity": "saddle's energy from the gas", "definition": "The energy of the saddle less that of the reactants apart. It's negative where the saddle lies below the gas's level.", "eV": {"r²SCAN+rVV10": 1.32, "CCSD(T) on a cluster": 1.63, "HSE06-D3(BJ)": 1.36, "rev-vdW-DF2": 1.31, "RPBE": 1.85, "ωB97M-V on a cluster": 1.49}, "agreement": "The slab's 3 methods with dispersion agree on the sign, and span 0.05 eV, or 4% of r²SCAN+rVV10's value. RPBE, without dispersion, has the same sign as r²SCAN+rVV10.", "zero_point_term_to_add_eV": {"r²SCAN+rVV10": 0.15}}, {"quantity": "reverse barrier", "definition": "The energy of the saddle less that of the path's end.", "eV": {"r²SCAN+rVV10": 0.63, "CCSD(T) on a cluster": 1.05, "HSE06-D3(BJ)": 0.76, "rev-vdW-DF2": 0.65, "RPBE": 1.02, "ωB97M-V on a cluster": 0.9}, "agreement": "The slab's 3 methods with dispersion span 0.13 eV, or 21% of r²SCAN+rVV10's value.", "zero_point_term_to_add_eV": {"r²SCAN+rVV10": 0.05}}, {"quantity": "adsorption energy", "definition": "The energy of intermediate 1 less that of the reactants apart. It's negative where the gas binds, before it reacts. Only places near the reacting sites were searched.", "eV": {"r²SCAN+rVV10": -0.07, "CCSD(T) on a cluster": -0.08, "HSE06-D3(BJ)": -0.09, "rev-vdW-DF2": -0.08, "RPBE": -0.01, "ωB97M-V on a cluster": -0.08}, "agreement": "The slab's 3 methods with dispersion agree on the sign, and span 0.02 eV.", "zero_point_term_to_add_eV": {"r²SCAN+rVV10": 0.04}}, {"quantity": "reaction energy", "definition": "The energy of the products apart less that of the reactants apart. It's negative where the step releases energy. The surface after was relaxed from this path's end, and may not be in its lowest form.", "eV": {"r²SCAN+rVV10": 1.02, "CCSD(T) on a cluster": 0.96, "HSE06-D3(BJ)": 1.02, "rev-vdW-DF2": 0.99, "RPBE": 0.71, "ωB97M-V on a cluster": 0.98}, "agreement": "The slab's 3 methods with dispersion agree on the sign, and span 0.03 eV, or 3% of r²SCAN+rVV10's value. RPBE, without dispersion, has the same sign as r²SCAN+rVV10.", "zero_point_term_to_add_eV": {"r²SCAN+rVV10": 0.06}}, {"quantity": "reaction energy to the lowest product found", "definition": "The same equation's energy, to the lowest product of a separate search over sites and conformers, which a learned potential proposed and DFT relaxed. No path to that product was calculated. This case's series take this value. Its route or site, before it relaxed: at the grafted Si, with the molecule's hydrogen going straight to the I. In it Si112 is bonded to H114, H116, H113 and O105; H116 is bonded to Si112.", "eV": {"r²SCAN+rVV10": 0.95, "HSE06-D3(BJ)": 0.96, "rev-vdW-DF2": 0.92, "RPBE": 0.69}, "agreement": "The slab's 3 methods with dispersion agree on the sign, and span 0.04 eV, or 4% of r²SCAN+rVV10's value. RPBE, without dispersion, has the same sign as r²SCAN+rVV10."}, {"quantity": "reaction energy before anything leaves", "definition": "The energy of the path's end less that of the reactants apart.", "eV": {"r²SCAN+rVV10": 0.69, "CCSD(T) on a cluster": 0.59, "HSE06-D3(BJ)": 0.61, "rev-vdW-DF2": 0.66, "RPBE": 0.82, "ωB97M-V on a cluster": 0.59}, "agreement": "The slab's 3 methods with dispersion agree on the sign, and span 0.08 eV, or 12% of r²SCAN+rVV10's value. RPBE, without dispersion, has the same sign as r²SCAN+rVV10.", "zero_point_term_to_add_eV": {"r²SCAN+rVV10": 0.09}}, {"quantity": "desorption energy of what leaves", "definition": "The energy of the products apart less that of the path's end. It includes the surface's relaxation afterwards, and no barrier to it was searched for.", "eV": {"r²SCAN+rVV10": 0.33, "CCSD(T) on a cluster": 0.37, "HSE06-D3(BJ)": 0.42, "rev-vdW-DF2": 0.33, "RPBE": -0.11, "ωB97M-V on a cluster": 0.39}, "agreement": "The slab's 3 methods with dispersion agree on the sign, and span 0.09 eV, or 27% of r²SCAN+rVV10's value. RPBE, without dispersion, has the opposite sign to r²SCAN+rVV10.", "zero_point_term_to_add_eV": {"r²SCAN+rVV10": -0.03}}], "rate_constants": {"about": "log₁₀ of rates in s⁻¹ over one saddle at one site, by harmonic transition-state theory. Each takes its method's energies, and r²SCAN+rVV10's quantum vibrations of the atoms that the zero-point terms cover, with those under 50 cm⁻¹ raised to that. The spread is that of the methods with dispersion. It isn't the whole error, since tunnelling, other paths, anharmonic motion and the other atoms' entropy are left out. None is given where a barrier is too low for the theory, or from a molecule that the method binds by under 3kT. They haven't been checked against measurements, and aren't rates of growth or etching.", "tables": [{"of": "From the gas over the saddle. It's for a free site and an ideal gas at 1 Torr, and holds while adsorbed molecules mostly desorb again. None is given where they would mostly fill the site. ", "rates": [{"celsius": 100, "log10_per_second": {"r²SCAN+rVV10": -15.7, "CCSD(T) on a cluster": -19.9, "HSE06-D3(BJ)": -16.2, "rev-vdW-DF2": -15.5, "RPBE": -22.8, "ωB97M-V on a cluster": -18.0}, "spread_in_decades": 4.4}, {"celsius": 200, "log10_per_second": {"r²SCAN+rVV10": -11.7, "CCSD(T) on a cluster": -15.0, "HSE06-D3(BJ)": -12.1, "rev-vdW-DF2": -11.5, "RPBE": -17.3, "ωB97M-V on a cluster": -13.5}, "spread_in_decades": 3.5}, {"celsius": 300, "log10_per_second": {"r²SCAN+rVV10": -9.1, "CCSD(T) on a cluster": -11.8, "HSE06-D3(BJ)": -9.5, "rev-vdW-DF2": -9.0, "RPBE": -13.7, "ωB97M-V on a cluster": -10.6}, "spread_in_decades": 2.8}, {"celsius": 400, "log10_per_second": {"r²SCAN+rVV10": -7.3, "CCSD(T) on a cluster": -9.6, "HSE06-D3(BJ)": -7.6, "rev-vdW-DF2": -7.2, "RPBE": -11.2, "ωB97M-V on a cluster": -8.6}, "spread_in_decades": 2.4}]}, {"of": "Backwards from the path's end over the saddle. The molecule can desorb instead, so this doesn't rank gases by how readily they react. ", "rates": [{"celsius": 100, "log10_per_second": {"r²SCAN+rVV10": 2.0, "CCSD(T) on a cluster": -3.6, "HSE06-D3(BJ)": 0.3, "rev-vdW-DF2": 1.8, "RPBE": null, "ωB97M-V on a cluster": -1.7}, "spread_in_decades": 5.6}, {"celsius": 200, "log10_per_second": {"r²SCAN+rVV10": 3.8, "CCSD(T) on a cluster": -0.6, "HSE06-D3(BJ)": 2.5, "rev-vdW-DF2": 3.7, "RPBE": null, "ωB97M-V on a cluster": 1.0}, "spread_in_decades": 4.4}, {"celsius": 300, "log10_per_second": {"r²SCAN+rVV10": 5.0, "CCSD(T) on a cluster": 1.4, "HSE06-D3(BJ)": 4.0, "rev-vdW-DF2": 4.9, "RPBE": null, "ωB97M-V on a cluster": 2.7}, "spread_in_decades": 3.6}, {"celsius": 400, "log10_per_second": {"r²SCAN+rVV10": 5.9, "CCSD(T) on a cluster": 2.8, "HSE06-D3(BJ)": 5.0, "rev-vdW-DF2": 5.8, "RPBE": null, "ωB97M-V on a cluster": 3.9}, "spread_in_decades": 3.1}]}]}, "notes": ["Where two minima follow each other on the path, the saddle between them wasn't located. They can differ in conformation or in bonding.", "HSE06-D3(BJ)'s exact exchange is on VASP's coarser grid (PRECFOCK = Fast). "], "states": {"about": "All of these are r²SCAN+rVV10's, unless a key names another method. An atom's number is its place in the cell, and a bonded neighbour is any atom within about 1.3 times the sum of the covalent radii, which at a saddle can be a mere contact. Energies count from the surface before the step, with any arriving gas far away. An imaginary wavenumber is from DFT's curvature along a direction that the optimiser's model gave, so its size is roughly a lower limit. Stiff vibrations are the harmonic ones above 1300 cm⁻¹, of the atoms around the reacting bonds alone. A slab's gap and edges are those of the whole thin slab at its k-points, surface states and underside included, so they aren't the material's own. Where a molecule has no bound empty level, its LUMO is a state of its box. The dipole is the whole cell's, and is positive where its positive end is on top. Bader's charges are from VASP's smooth valence density, in basins that critic2 found, and in tests lay up to 0.23 e from those of our DFT code (about 6% of Si's, and 10% of H's). ", "in_order": [{"state": "the surface before the step", "is": "a minimum", "lengths_Å": {"Si112–I115": 2.47}, "stiff_vibrations_per_cm": [2262, 2278], "bonded_neighbours_Å": {"Si112": "H113 1.47, H114 1.47, O105 1.61, I115 2.47", "I115": "Si112 2.47"}, "bader_charges_e": {"Si112": 2.67, "I115": -0.59}, "gap_eV": {"r²SCAN+rVV10": 5.65, "HSE06-D3(BJ)": 6.28}, "band_edges_from_the_vacuum_eV": {"r²SCAN+rVV10": {"highest_filled": -7.12, "lowest_empty": -1.47}, "HSE06-D3(BJ)": {"highest_filled": -7.6, "lowest_empty": -1.32}}, "dipole_e_Å": 0.01}, {"state": "the arriving gas", "is": "a molecule of H₂", "lengths_Å": {"H116–H117": 0.74}, "stiff_vibrations_per_cm": [4388], "bonded_neighbours_Å": {"H116": "H117 0.74", "H117": "H116 0.74"}, "bader_charges_e": {"H116": 0.0, "H117": 0.0}, "homo_lumo_gap_eV": {"r²SCAN+rVV10": 10.86, "HSE06-D3(BJ)": 11.46}}, {"state": "the path's start", "is": "a minimum", "energy_eV": 0.02, "lengths_Å": {"H117–I115": 6.13, "Si112–H116": 6.16, "H116–H117": 0.75, "Si112–I115": 2.49}}, {"state": "intermediate 1", "is": "a minimum", "energy_eV": -0.07, "lengths_Å": {"H117–I115": 3.87, "Si112–H116": 4.37, "H116–H117": 0.75, "Si112–I115": 2.47}, "stiff_vibrations_per_cm": [2263, 2282, 4334], "bonded_neighbours_Å": {"Si112": "H113 1.47, H114 1.47, O105 1.61, I115 2.47", "I115": "Si112 2.47", "H116": "H117 0.75", "H117": "H116 0.75"}, "bader_charges_e": {"Si112": 2.67, "I115": -0.59, "H116": -0.03, "H117": 0.04}, "gap_eV": {"r²SCAN+rVV10": 5.68, "HSE06-D3(BJ)": 6.34}, "dipole_e_Å": 0.03}, {"state": "the saddle", "is": "a saddle", "energy_eV": 1.32, "lengths_Å": {"H117–I115": 2.25, "Si112–H116": 1.87, "H116–H117": 0.82, "Si112–I115": 4.23}, "angles_deg": {"H116–H117–I115": 175, "Si112–I115–H117": 22, "H117–H116–Si112": 112, "I115–Si112–H116": 40}, "stiff_vibrations_per_cm": [2288, 2336, 3234], "bonded_neighbours_Å": {"Si112": "H113 1.46, H114 1.46, H116 1.87, O105 1.61, O97 1.93", "I115": "none", "H116": "H117 0.82, Si112 1.87", "H117": "H116 0.82"}, "bader_charges_e": {"Si112": 2.84, "I115": -0.62, "H116": -0.29, "H117": 0.2}, "gap_eV": {"r²SCAN+rVV10": 3.67, "HSE06-D3(BJ)": 4.3}, "dipole_e_Å": -0.6, "other_bonds_since_the_reactants": "O97–Si112 formed"}, {"state": "the path's end", "is": "a minimum", "energy_eV": 0.69, "lengths_Å": {"H117–I115": 1.62, "Si112–H116": 1.49, "H116–H117": 1.9, "Si112–I115": 4.38}, "stiff_vibrations_per_cm": [2120, 2229, 2241, 2287], "bonded_neighbours_Å": {"Si112": "H113 1.47, H114 1.48, H116 1.49, O105 1.63", "I115": "H117 1.62", "H116": "Si112 1.49", "H117": "I115 1.62"}, "bader_charges_e": {"Si112": 2.77, "I115": 0.03, "H116": -0.65, "H117": 0.0}, "gap_eV": {"r²SCAN+rVV10": 5.5, "HSE06-D3(BJ)": 6.21}, "dipole_e_Å": 0.04}, {"state": "the surface after the step", "is": "a minimum", "lengths_Å": {"Si112–H116": 1.49}, "stiff_vibrations_per_cm": [2183, 2234, 2268], "bonded_neighbours_Å": {"Si112": "H113 1.47, H114 1.48, H116 1.49, O105 1.64", "H116": "Si112 1.49"}, "bader_charges_e": {"Si112": 2.77, "H116": -0.66}, "gap_eV": {"r²SCAN+rVV10": 6.36, "HSE06-D3(BJ)": 7.21}, "band_edges_from_the_vacuum_eV": {"r²SCAN+rVV10": {"highest_filled": -7.87, "lowest_empty": -1.51}, "HSE06-D3(BJ)": {"highest_filled": -8.59, "lowest_empty": -1.38}}, "dipole_e_Å": 0.03}, {"state": "the leaving gas", "is": "a molecule of HI", "lengths_Å": {"H117–I115": 1.61}, "stiff_vibrations_per_cm": [2342], "bonded_neighbours_Å": {"I115": "H117 1.61", "H117": "I115 1.61"}, "bader_charges_e": {"I115": 0.04, "H117": -0.04}, "homo_lumo_gap_eV": {"r²SCAN+rVV10": 5.61, "HSE06-D3(BJ)": 6.2}}]}, "structures": {"about": "Positions in Å of the reacting groups and the atoms that hold them, with the vacuum along +z. The slab is periodic in its plane, so two bonded atoms may be printed a cell apart. The minima and saddles are r²SCAN+rVV10's.", "the path's start": "O97 5.22 8.08 13.88; O105 5.04 11.56 14.19; Si112 4.27 10.88 15.43; H113 3.26 9.90 15.01; H114 5.24 10.38 16.41; I115 2.98 12.68 16.56; H116 -1.14 7.94 15.24; H117 -1.28 8.59 14.90", "the saddle": "O97 5.38 8.36 13.76; O105 4.93 11.13 13.95; Si112 4.64 9.80 14.81; H113 3.30 9.22 14.70; H114 5.63 9.52 15.85; I115 3.35 13.68 15.92; H116 3.82 10.68 16.25; H117 3.71 11.47 16.11", "the path's end": "O97 5.20 8.07 13.86; O105 4.91 11.60 14.23; Si112 4.42 10.71 15.51; H113 3.32 9.79 15.17; H114 5.59 9.99 16.07; I115 4.38 15.08 15.81; H116 3.94 11.68 16.54; H117 4.30 13.53 16.28"}, "run_times": ["search for the lowest product with the learned potential PET-MAD and D3(BJ), 2 runs (117 atoms): 468 to 607 s each on 16 vCPUs (AMD EPYC).", "first guesses at the step's saddles with the learned potential PET-MAD and D3(BJ), 2 runs (117 atoms): 406 to 491 s each on 16 vCPUs (AMD EPYC).", "relaxations with a learned potential, and not DFT, 3 runs (115 to 117 atoms): 13 to 37 s each on one shared H100.", "checks of the proposed structures with the learned potential PET-MAD and D3(BJ), 3 runs (117 atoms): 46 to 156 s each on 8 vCPUs (AMD EPYC).", "search for the step's paths with the learned potential PET-MAD and D3(BJ) (117 atoms): 3,490 s on 16 vCPUs (AMD EPYC).", "searches for saddles and their ends with a learned potential, and not DFT, 3 runs (117 atoms): 36 to 402 s each on one shared H100.", "single points of a molecule or a capped cluster in HSE06-D3(BJ), ωB97M-V, r²SCAN+rVV10, in a triple-zeta basis, in PySCF, 7 runs (2 to 14 atoms): 5 to 175 s each on 8 vCPUs (AMD EPYC, Intel Xeon).", "CCSD(T) of a molecule or a capped cluster in a triple-zeta basis, with MP2 in a quadruple-zeta one, in PySCF, 7 runs (2 to 14 atoms): 5 to 400 s each on 8 vCPUs (AMD EPYC, Intel Xeon)."]}